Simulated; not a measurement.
{"formula": "CdGeO3", "space_group": "Pnma", "property": "lattice thermal conductivity", "of": {"temperature_K": 300}, "method": {"name": "the phonons' Boltzmann equation with three-phonon, four-phonon and isotope scattering, and wave-like tunnelling between branches, on forces from r²SCAN", "program": "The DFT code, phono3py 4.13 and FourPhonon 1.3, with our own scripts for the force constants", "known_error": "In our test of r²SCAN near 300 K on 44 crystals that are bonded in three dimensions, it lay typically 13% above single crystals' measured values and 50% above polycrystals', and one in ten was off by a factor of 2."}, "notes": ["The crystal is taken as perfectly ordered, and any mixing of its elements on one kind of site, as in a solid solution, would usually lower the conductivity, and greatly if their masses differ widely.", "The conductivity is a mean over directions, for the perfect lattice as it is at 0 K, whether or not that survives to this temperature.", "The force constants were fitted to the forces in 70 randomly displaced supercells, with Born charges found by perturbation theory with r²SCAN.", "The strongest bonds set the cubic forces' share, which says little of a loosely held atom.", "The carriers' medians are weighted by the heat that each mode carries, and that of the free path needn't be the product of the other two. These medians follow whichever modes still carry the heat, so more scattering can raise them.", "Branches are counted from the lowest at each wavevector.", "The phonons' mesh has 315 wavevectors, and a listed mode's share of the heat is that of all its equivalent wavevectors together. The modes nearest Γ also stand for the longer waves that the mesh misses, so their shares, and those of the lowest frequencies, depend on the mesh.", "Tunnelling between branches is in the conductivity, and is left out of the shares of the heat and of the medians.", "Wavevectors q are in the reciprocal axes of the conventional cell.", "The remaining notes are on the crystal's structure and ground state.", "The gap of an oxide of Zn, Cd, In or tetravalent Sn in r²SCAN is often half the real one."], "caution": "The crystal's structure or ground state is in some doubt; see the notes after the results.", "values": {"conductivity_W_per_m_K": 7.0, "conductivity_by_axis_W_per_m_K": {"a": 6.7, "b": 7.2, "c": 7.1}, "isotopically_pure_conductivity_W_per_m_K": 7.1, "conductivity_in_100_nm_grains_W_per_m_K": 4.6, "conductivity_by_axis_within_one_100_nm_grain_W_per_m_K": {"a": 4.5, "b": 4.7, "c": 4.5}, "frequency_below_which_heat_is_carried_in_100_nm_grains_cm-1": {"50%": 85, "90%": 304}, "percent_of_heat_by_the_lowest_three_branches_in_100_nm_grains": 60, "lattice_thermal_diffusivity_mm2_per_s": 2.2, "isochoric_heat_capacity_MJ_per_m3_K": 3.14, "heat_carriers": {"median_free_path_nm": 64, "median_speed_km_per_s": 3.3, "median_lifetime_ps": 14, "percent_of_heat_capacity_that_carries_half_the_heat": 0.42}, "frequency_below_which_heat_is_carried_cm-1": {"50%": 67, "90%": 251}, "percent_of_heat_by_frequency_cm-1": {"0 to 50": 29, "50 to 100": 47, "100 to 150": 5, "150 to 200": 6, "200 to 250": 4, "250 to 300": 4, "300 to 350": 1, "350 to 400": 1, "over 400": 4}, "percent_of_heat_by_branch": {"1": 22, "2": 28, "3": 24, "4": 1, "5": 1, "6": 0, "7 to 60": 24}, "modes_that_carry_the_most_heat": [{"branch": 3, "at": "q = (0, 0, 1/9)", "equivalent_wavevectors": 2, "frequency_cm-1": 50, "speed_km_per_s": 6.8, "lifetime_ps": 39, "percent_of_heat": 5.3}, {"branch": 1, "at": "q = (0, 1/5, 0)", "equivalent_wavevectors": 2, "frequency_cm-1": 35, "speed_km_per_s": 3.8, "lifetime_ps": 64, "percent_of_heat": 3.8}, {"branch": 3, "at": "q = (0, 1/5, 1/9)", "equivalent_wavevectors": 4, "frequency_cm-1": 77, "speed_km_per_s": 6.1, "lifetime_ps": 14, "percent_of_heat": 3.5}, {"branch": 3, "at": "q = (1/7, 0, 0)", "equivalent_wavevectors": 2, "frequency_cm-1": 60, "speed_km_per_s": 6.1, "lifetime_ps": 21, "percent_of_heat": 3.2}, {"branch": 2, "at": "q = (1/7, 1/5, 1/9)", "equivalent_wavevectors": 8, "frequency_cm-1": 55, "speed_km_per_s": 3.5, "lifetime_ps": 22, "percent_of_heat": 3.1}, {"branch": 2, "at": "q = (0, 0, 1/9)", "equivalent_wavevectors": 2, "frequency_cm-1": 28, "speed_km_per_s": 3.8, "lifetime_ps": 73, "percent_of_heat": 3.1}, {"branch": 3, "at": "q = (1/7, 0, 1/9)", "equivalent_wavevectors": 4, "frequency_cm-1": 74, "speed_km_per_s": 5.7, "lifetime_ps": 14, "percent_of_heat": 3.0}, {"branch": 2, "at": "q = (1/7, 0, 1/9)", "equivalent_wavevectors": 4, "frequency_cm-1": 45, "speed_km_per_s": 3.7, "lifetime_ps": 34, "percent_of_heat": 3.0}], "heat_capacity_weighted_anharmonic_linewidth_percent_of_frequency": 2.6, "cubic_forces_at_classical_thermal_displacements_percent_of_harmonic": 14, "four_phonon_percent_of_heat_carrying_phonons_scattering": 7, "tunnelling_percent_of_conductivity": 9}, "structure": {"cell": {"a": 5.279, "b": 7.445, "c": 5.225}, "sites": [["Cd", "4c", 0.0346, 0.25, 0.492], ["Ge", "4a", 0, 0, 0], ["O", "4c", 0.4746, 0.25, 0.5874], ["O", "8d", 0.2106, 0.5459, 0.7069]], "relaxed_in": "r²SCAN", "starting_structure": "a calculated one from the Materials Project"}, "ground_state": {"method": "r²SCAN", "program": "dft", "energy_above_hull_meV_per_atom": 82, "magnetic_order": "none"}, "notes_on_the_results": {"notes": ["The conductivity would be 7% higher without four-phonon scattering, and unchanged in the relaxation-time approximation.", "Our own correction for the longest sound waves, which phono3py's mesh samples poorly, gives 17% of the conductivity.", "The grains' walls are taken to scatter every phonon. The conductivity in grains includes 0.64 W/(m K) of tunnelling, which was calculated again with the walls' scattering added to the modes' widths. The values by axis within one grain include tunnelling.", "Tunnelling isn't calculated again for the mean values without four-phonon scattering and with one isotope of each element, but is held at 0.64 W/(m K).", "By the fitted force constants, the lowest optical mode at Γ is 103 cm⁻¹, moving the atoms mostly along b, with 86% of its kinetic energy on Cd; and the lowest mode of the waves that double the cell, at q = (0, 1/2, 0), is 80 cm⁻¹, moving the atoms mostly along a, with 65% of its kinetic energy on Cd, 23% on Ge and 13% on O. A mode can be low because its atoms are heavy, so these shares needn't show which atom is held most loosely.", "A separate calculation of its harmonic spectrum, by frozen waves, found no imaginary mode at its own wavevectors.", "The remaining notes are on the crystal's structure and ground state.", "Another structure of this formula, one from the Materials Project in space group I4_1/a, lies 77 meV per atom below the crystal."]}, "run_times": {"this_property": ["Drawing of randomly displaced supercells: 2 s on 4 vCPUs (AMD EPYC).", "r²SCAN single point, 74 runs: from 13 s (60 atoms, 12 k-points) to 65 s (100 atoms, 18 k-points) on 16 vCPUs (Intel Xeon), summing to 35 min.", "r²SCAN DFPT permittivity and Born charges with their ground state (20 atoms, 72 k-points, further k-points of its own for the field's response): 58 s on 16 vCPUs (Intel Xeon).", "phono3py and FourPhonon, phonon Boltzmann transport with three-phonon scattering and randomly sampled four-phonon processes, after a fit of force constants to given forces (20 atoms, 315 three-phonon q-points): 5.0 min on 16 vCPUs (Intel Xeon).", "Together these used 11 vCPU-hours."]}}